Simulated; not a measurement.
{"material": "amorphous SiO₂/largely crystalline HfO₂ with an oxide layer of 50% B and 50% Mo", "family": "dipole layers between amorphous silica and largely crystalline hafnia", "design": {"dopant": "Mo", "codopant": "B", "share": 50}, "added_cations_1e14_per_cm2": {"B": 3.63, "Mo": 3.63}, "method": "Learned potentials made this structure. NEP89 quenched the two films, and PET-MAD relaxed them, and then, with every mass set to 25 u, melted the middle of the stack at 5000 K, held it at 3200 K for 4.5 ps, cooled it to 1400 K in 9 ps and then to 100 K, and relaxed it. r²SCAN at 500 eV (PAW, Γ point, dipole correction) then relaxed it for up to 12 steps, towards 0.12 eV/Å. Atoms tagged 0 stayed where the potentials put them, and those tagged 2 moved as one body. The undoped stacks' and crystalline oxides' values were calculated beforehand in the DFT code, with the same PAW files. A threshold shift is the vacuum step of a blank, which is the same stack with a layer of HfO₂, less this stack's.", "check_against_measurements": "This method missed its check: for six elements, differences between mean shifts were 0.32 V off, where 0.25 was allowed and predicting no change gives 0.44. That supports a large change's direction, and not its size. The other quantities are unchecked. No measured shift was compared for B. No measured shift was compared for Mo.", "limits": "There is no silicon channel, gate metal or fixed charge, and the layer was put at the interface by hand. The potentials have no explicit long-range electrostatics. PET-MAD's energies favour large dipoles more than r²SCAN's do, so it probably exaggerates differences between layers. The slab's free faces can set its gap. The melt's height is fixed by an assumed volume for each oxide, which the added thickness mostly repeats.", "note": "This is one small glass. Its step scatters from glass to glass by 0.6 to 1.2 V, depending on the layer, so only the mean of many is a prediction. A state's shares are as the DFT code divides it among the atoms, and another division would give other shares.", "zero_of_the_shifts": "The blank only adds HfO₂ to HfO₂, which should shift nothing, yet its vacuum step lies 0.26 ± 0.05 V from that of the stack with no layer, for an unknown cause. So the zero of these shifts is unsure by about that much, and those from the blank were mostly more negative than the measured ones. This layer's mean shift is negative from the blank and positive from the stack with no layer, so the calculation doesn't show which way it moves a threshold.", "threshold_shift_of_all_cells_V": {"mean": -0.224, "standard_error": 0.072, "cells": 122, "mean_from_the_stack_with_no_layer": 0.048}, "r2SCAN": {"vacuum_step_hafnia_less_silica_eV": -1.961, "slab_gap_eV": 2.205, "highest_filled_state_shares": {"Si": 0.0, "O": 0.95, "Hf": 0.04, "Mo": 0.0, "B": 0.0}, "lowest_empty_state_shares": {"Si": 0.01, "O": 0.36, "Hf": 0.03, "Mo": 0.6, "B": 0.01}, "threshold_shift_V": 0.453, "largest_force_left_eV_per_angstrom": 1.623, "dopants": {"B": {"effective_coordination_number": 2.96, "oxygen_bond_angstrom": 1.37, "share_of_its_oxygens_on_Si": 0.33, "share_of_its_oxygens_on_Hf": 0.5}, "Mo": {"effective_coordination_number": 4.18, "oxygen_bond_angstrom": 1.817, "share_of_its_oxygens_on_Si": 0.05, "share_of_its_oxygens_on_Hf": 0.65}}, "Si_O_Si_bridges": 46, "oxygens_on_one_Si": 5, "O_O_bonds": 0}, "structure_from_the_learned_potentials": {"cell_angstrom": [10.5, 10.5, 30.0], "elements": "Si O O O O O O Si O Si O O Si O Si Si O O O O O O O Si O Si Si Si O Si O O Si O Si O O O Si Si O O O O O O Si Si O O O O O O Si Si O O O O O Si Si O O O O Si O Si O Si O Hf Hf O Hf Hf Hf O O Hf Hf O O Hf Hf O Hf O O O O O O O Hf O Hf Hf O O O Hf O O O O O O Hf O O Hf O O O Hf O O O Hf O O O Hf O Hf O O O O O O O Hf Hf O Hf Hf O O O O O Mo O O O O Mo O O O B O O B O O O O B O B Mo O Mo O O", "tags": "00010101010100010110011010101001110000010110100111100011001011001011111012222121222122121121212221111221221122111111122222211221112121211221211111111111111111111111111111", "positions_angstrom": [[4.192, 7.309, 6.413], [10.113, 2.678, 7.089], [5.676, 0.878, 5.291], [1.404, 4.386, 16.876], [7.445, 2.252, 6.797], [4.343, 7.154, 12.379], [2.158, 2.069, 6.568], [5.52, 8.195, 11.908], [2.629, 6.923, 6.186], [1.258, 2.334, 12.54], [1.363, 6.406, 8.514], [2.59, 5.888, 10.911], [7.486, 5.762, 8.748], [6.693, 7.176, 8.635], [5.198, 10.013, 6.11], [8.584, 0.254, 9.949], [8.448, 8.192, 6.547], [7.786, 5.585, 10.33], [9.157, 7.845, 11.386], [10.499, 6.681, 6.146], [5.989, 3.708, 5.424], [3.546, 3.042, 10.389], [1.088, 8.081, 10.594], [3.377, 1.341, 7.364], [0.428, 9.24, 12.948], [1.363, 6.176, 6.886], [0.273, 10.31, 14.181], [5.959, 2.256, 6.174], [5.6, 9.664, 12.564], [1.162, 3.162, 7.25], [6.44, 9.789, 7.132], [8.886, 5.555, 12.666], [1.307, 6.518, 10.144], [9.938, 10.264, 10.722], [8.837, 1.728, 7.394], [5.156, 6.067, 6.054], [8.263, 9.516, 8.95], [6.666, 4.734, 7.794], [5.213, 7.354, 9.252], [10.462, 5.215, 12.434], [4.788, 8.552, 5.507], [5.25, 1.734, 11.693], [4.94, 5.97, 10.056], [4.737, 2.256, 7.274], [7.43, 0.447, 11.063], [1.644, 3.34, 8.805], [6.424, 5.077, 6.2], [6.308, 0.609, 12.209], [6.951, 1.089, 13.61], [2.86, 2.601, 12.894], [9.307, 10.168, 14.848], [8.926, 6.031, 8.064], [8.643, 1.626, 9.002], [3.774, 10.405, 6.78], [4.152, 2.892, 11.863], [8.175, 6.563, 11.599], [4.245, 7.67, 8.011], [7.83, 5.786, 5.699], [5.222, 8.542, 10.335], [1.404, 4.589, 6.563], [0.804, 6.13, 13.488], [10.414, 8.864, 11.428], [8.938, 6.659, 6.554], [8.978, 0.225, 6.782], [0.592, 1.261, 13.526], [2.813, 1.052, 8.861], [0.161, 5.6, 10.851], [2.287, 2.261, 9.793], [1.309, 1.811, 10.998], [4.101, 5.824, 11.45], [6.841, 7.29, 12.142], [8.029, 9.513, 7.34], [0.496, 6.797, 20.382], [9.573, 1.566, 24.282], [4.326, 9.4, 23.181], [0.827, 7.961, 24.705], [6.074, 1.564, 24.282], [7.079, 0.812, 17.639], [9.573, 6.816, 24.281], [4.238, 4.44, 21.024], [2.575, 8.283, 22.888], [7.823, 9.402, 23.184], [2.575, 6.812, 24.278], [2.674, 1.717, 18.515], [0.821, 5.52, 24.647], [0.824, 4.149, 23.179], [9.384, 1.236, 20.413], [7.819, 5.522, 24.654], [2.382, 5.873, 20.607], [7.119, 6.437, 17.085], [7.826, 2.715, 24.708], [7.736, 4.708, 21.073], [6.075, 3.035, 22.893], [1.29, 10.257, 15.506], [7.826, 7.964, 24.709], [4.324, 7.961, 24.707], [7.823, 4.152, 23.182], [2.3, 2.313, 15.935], [0.3, 8.617, 19.426], [5.816, 0.965, 20.664], [9.408, 5.158, 16.076], [2.575, 3.032, 22.887], [4.322, 2.712, 24.707], [5.955, 5.561, 20.594], [7.82, 0.273, 24.657], [9.562, 0.313, 22.697], [9.137, 5.402, 18.558], [9.955, 7.693, 17.786], [0.827, 2.711, 24.706], [2.57, 0.308, 22.696], [2.343, 0.569, 20.459], [9.341, 9.752, 19.99], [1.485, 10.063, 18.439], [4.108, 3.192, 19.092], [3.698, 10.445, 16.708], [7.599, 1.64, 21.096], [4.357, 3.451, 17.009], [0.825, 9.399, 23.18], [9.573, 8.287, 22.893], [6.07, 0.312, 22.697], [0.821, 0.27, 24.649], [4.324, 4.15, 23.18], [2.571, 5.558, 22.695], [7.45, 3.249, 17.094], [3.988, 1.844, 20.74], [6.075, 6.813, 24.281], [6.068, 5.561, 22.695], [9.66, 5.128, 20.493], [1.333, 9.361, 21.002], [1.0, 4.456, 21.115], [4.325, 0.27, 24.652], [6.335, 1.154, 15.9], [6.076, 8.286, 22.893], [6.73, 7.353, 19.931], [9.562, 5.562, 22.696], [9.267, 3.432, 17.804], [6.061, 4.638, 16.85], [9.574, 3.037, 22.893], [2.575, 1.563, 24.279], [3.923, 3.47, 14.999], [4.324, 5.519, 24.651], [4.671, 8.388, 18.145], [0.817, 1.57, 20.858], [8.781, 1.425, 18.41], [4.568, 4.442, 12.207], [2.445, 6.008, 17.256], [4.256, 7.038, 20.52], [5.562, 4.532, 14.987], [0.202, 2.37, 16.855], [6.44, 10.007, 19.346], [8.866, 6.647, 16.796], [4.106, 6.1, 16.877], [7.945, 9.682, 16.769], [4.825, 1.877, 14.276], [6.047, 1.386, 14.618], [1.637, 6.649, 15.68], [5.636, 4.656, 18.889], [1.303, 3.076, 16.54], [8.804, 7.916, 15.438], [0.366, 3.668, 12.664], [2.747, 4.845, 18.916], [5.724, 1.895, 18.852], [1.701, 5.869, 14.492], [9.651, 3.26, 19.759], [8.656, 9.307, 15.709], [2.184, 0.558, 16.992], [2.121, 7.273, 18.43], [5.301, 8.455, 19.684], [4.417, 9.708, 20.904], [2.619, 4.901, 14.434]]}, "structure_after_r2SCAN": {"cell_angstrom": [10.5, 10.5, 30.0], "elements": "Si O O O O O O Si O Si O O Si O Si Si O O O O O O O Si O Si Si Si O Si O O Si O Si O O O Si Si O O O O O O Si Si O O O O O O Si Si O O O O O Si Si O O O O Si O Si O Si O Hf Hf O Hf Hf Hf O O Hf Hf O O Hf Hf O Hf O O O O O O O Hf O Hf Hf O O O Hf O O O O O O Hf O O Hf O O O Hf O O O Hf O O O Hf O Hf O O O O O O O Hf Hf O Hf Hf O O O O O Mo O O O O Mo O O O B O O B O O O O B O B Mo O Mo O O", "tags": "00010101010100010110011010101001110000010110100111100011001011001011111012222121222122121121212221111221221122111111122222211221112121211221211111111111111111111111111111", "positions_angstrom": [[4.192, 7.309, 6.413], [10.113, 2.678, 7.089], [5.676, 0.878, 5.291], [1.118, 4.717, 16.7], [7.445, 2.252, 6.797], [4.189, 7.174, 12.347], [2.158, 2.069, 6.568], [5.427, 8.138, 11.918], [2.629, 6.923, 6.186], [1.187, 2.436, 12.45], [1.363, 6.406, 8.514], [2.453, 5.887, 10.908], [7.486, 5.762, 8.748], [6.693, 7.176, 8.635], [5.198, 10.013, 6.11], [8.554, 0.258, 9.935], [8.448, 8.192, 6.547], [7.727, 5.579, 10.33], [9.023, 7.874, 11.452], [10.499, 6.681, 6.146], [5.989, 3.708, 5.424], [3.55, 3.039, 10.527], [0.956, 8.089, 10.604], [3.377, 1.341, 7.364], [0.306, 9.302, 12.977], [1.363, 6.176, 6.886], [0.151, 10.491, 14.085], [5.959, 2.256, 6.174], [5.577, 9.579, 12.609], [1.162, 3.162, 7.25], [6.44, 9.789, 7.132], [8.768, 5.52, 12.646], [1.203, 6.539, 10.121], [9.885, 10.289, 10.749], [8.837, 1.728, 7.394], [5.156, 6.067, 6.054], [8.263, 9.516, 8.95], [6.666, 4.734, 7.794], [5.213, 7.354, 9.252], [10.34, 5.284, 12.336], [4.788, 8.552, 5.507], [5.042, 1.468, 11.54], [4.854, 5.983, 10.054], [4.737, 2.256, 7.274], [7.359, 0.378, 11.001], [1.644, 3.34, 8.805], [6.424, 5.077, 6.2], [6.197, 0.497, 12.092], [6.81, 1.117, 13.458], [2.739, 2.644, 12.931], [9.2, 10.512, 14.772], [8.926, 6.031, 8.064], [8.643, 1.626, 9.002], [3.774, 10.405, 6.78], [4.195, 2.8, 12.045], [8.066, 6.556, 11.608], [4.245, 7.67, 8.011], [7.83, 5.786, 5.699], [5.214, 8.534, 10.344], [1.404, 4.589, 6.563], [0.609, 6.358, 13.295], [10.303, 8.877, 11.458], [8.938, 6.659, 6.554], [8.978, 0.225, 6.782], [0.407, 1.395, 13.37], [2.813, 1.052, 8.861], [0.007, 5.634, 10.752], [2.343, 2.293, 9.805], [1.261, 1.87, 10.939], [3.968, 5.831, 11.42], [6.706, 7.189, 12.172], [8.029, 9.513, 7.34], [0.323, 7.272, 20.132], [9.441, 2.063, 23.993], [4.193, 9.896, 22.892], [0.694, 8.457, 24.416], [5.942, 2.061, 23.994], [6.913, 1.456, 17.281], [9.441, 7.312, 23.992], [4.09, 4.946, 20.743], [2.443, 8.779, 22.6], [7.691, 9.899, 22.895], [2.443, 7.309, 23.989], [2.563, 2.18, 18.275], [0.689, 6.016, 24.359], [0.692, 4.645, 22.89], [9.244, 1.678, 20.098], [7.687, 6.019, 24.365], [2.242, 6.367, 20.332], [6.98, 6.845, 16.983], [7.693, 3.211, 24.419], [7.601, 5.209, 20.771], [5.942, 3.531, 22.604], [1.226, 10.559, 15.365], [7.693, 8.46, 24.42], [4.192, 8.457, 24.418], [7.691, 4.649, 22.893], [2.267, 2.745, 15.69], [0.147, 9.08, 19.168], [5.681, 1.427, 20.363], [9.198, 5.605, 15.763], [2.442, 3.529, 22.598], [4.19, 3.208, 24.418], [5.813, 6.089, 20.313], [7.687, 0.77, 24.368], [9.43, 0.81, 22.408], [9.139, 5.85, 18.243], [9.768, 8.216, 17.493], [0.695, 3.207, 24.417], [2.438, 0.805, 22.407], [2.209, 1.036, 20.184], [9.176, 10.188, 19.736], [1.406, 10.504, 18.211], [3.958, 3.672, 18.842], [3.634, 10.936, 16.492], [7.468, 2.099, 20.785], [4.252, 3.947, 16.746], [0.693, 9.895, 22.891], [9.441, 8.784, 22.604], [5.937, 0.808, 22.408], [0.689, 0.766, 24.36], [4.192, 4.646, 22.891], [2.439, 6.055, 22.406], [7.431, 3.667, 16.863], [3.87, 2.328, 20.482], [5.942, 7.309, 23.992], [5.936, 6.058, 22.406], [9.534, 5.575, 20.202], [1.192, 9.83, 20.732], [0.876, 4.937, 20.828], [4.193, 0.766, 24.363], [6.01, 1.963, 15.58], [5.943, 8.782, 22.604], [6.61, 7.861, 19.672], [9.43, 6.059, 22.407], [9.306, 3.858, 17.486], [6.011, 5.042, 16.641], [9.442, 3.533, 22.604], [2.442, 2.06, 23.991], [3.866, 4.013, 14.721], [4.192, 6.015, 24.362], [4.53, 8.799, 17.834], [0.675, 2.024, 20.554], [8.677, 1.846, 18.087], [4.397, 4.502, 12.264], [2.213, 6.427, 17.049], [4.115, 7.533, 20.231], [5.471, 5.11, 14.796], [0.19, 2.586, 16.618], [6.251, 10.509, 18.995], [8.699, 7.074, 16.562], [3.832, 6.553, 16.592], [7.477, 10.229, 16.391], [4.926, 2.612, 13.616], [5.959, 1.892, 14.237], [1.339, 7.004, 15.482], [5.487, 5.146, 18.635], [1.218, 3.419, 16.301], [8.413, 8.34, 15.244], [0.352, 3.799, 12.631], [2.565, 5.278, 18.651], [5.594, 2.42, 18.58], [1.484, 6.223, 14.317], [9.538, 3.707, 19.445], [8.325, 9.733, 15.486], [2.089, 0.994, 16.758], [1.945, 7.71, 18.221], [5.176, 8.944, 19.363], [4.295, 10.179, 20.622], [2.484, 5.326, 14.316]]}, "run_times": ["melt and quench of 2 cells with the learned potential PET-MAD, 64 runs (170 atoms): 2,168 to 5,358 s each on 4 vCPUs (AMD EPYC, Intel Xeon).", "r²SCAN relaxation, 128 runs (170 atoms): 112 to 1,341 s each on 16 vCPUs (AMD EPYC, Intel Xeon).", "HSE06 single point, 4 runs (170 atoms): 652 to 922 s each on 16 vCPUs (AMD EPYC, Intel Xeon)."]}